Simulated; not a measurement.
{"formula": "C18H18O4S2", "space_group": "C2", "property": "band gap", "method": {"name": "HSE06, without phonons or spin–orbit coupling, but for the values that name the coupling", "program": "dft", "known_error": ""}, "notes": ["HSE06's band edges were sought on its k-mesh, at points where the ground state's bands lie at or near their edges, and where its own levels pointed to a narrower gap. So a place that symmetry doesn't fix is usually taken from those bands, and is only rough.", "Coordinates of k are in the reciprocal axes of the conventional cell."], "structure": {"cell": {"a": 14.954, "b": 5.077, "c": 12.361, "beta": 121.04}, "sites": [["C", "4c", 0.0437, 0, 0.2656], ["C", "4c", 0.0586, 0.2591, 0.5274], ["C", "4c", 0.0747, 0.1845, 0.2091], ["C", "4c", 0.1171, 0.8212, 0.3498], ["C", "4c", 0.1496, 0.7259, 0.0189], ["C", "4c", 0.1776, 0.1947, 0.2355], ["C", "4c", 0.2063, 0.3886, 0.1701], ["C", "4c", 0.2195, 0.827, 0.3777], ["C", "4c", 0.2473, 0.5138, 0.6778], ["H", "4c", 0.0362, 0.9943, 0.7555], ["H", "4c", 0.0194, 0.3255, 0.1425], ["H", "4c", 0.0758, 0.2831, 0.4523], ["H", "4c", 0.0904, 0.07, 0.5738], ["H", "4c", 0.0947, 0.6753, 0.3954], ["H", "4c", 0.0838, 0.8606, 0.9763], ["H", "4c", 0.156, 0.6237, 0.9456], ["H", "4c", 0.2223, 0.8293, 0.0812], ["H", "4c", 0.227, 0.182, 0.5571], ["O", "4c", 0.1265, 0.5412, 0.0894], ["O", "4c", 0.2065, 0.908, 0.8144], ["S", "4c", 0.1173, 0.5234, 0.642]], "relaxed_in": "r²SCAN+rVV10", "starting_structure": "a measured one from the Crystallography Open Database"}, "values": {"band_gap_eV": 3.41, "gap_type": "indirect", "valence_top_at": "zone-boundary point k = (0.5, 0.5, −0.5)", "conduction_bottom_at": "near k = (0.17, 0, −0.36)", "least_direct_gap_eV": 3.57, "least_direct_gap_at": "near k = (0.55, 0, −0.52)", "band_gap_with_spin_orbit_eV": 3.41}, "ground_state": {"method": "r²SCAN+rVV10", "program": "dft", "energy_above_hull_meV_per_atom": 179, "band_gap_eV": 2.66, "magnetic_order": "none"}, "notes_on_the_results": {"notes": ["Spin–orbit coupling doesn't change the gap in r²SCAN on this structure, and so is taken not to change HSE06's.", "The remaining notes are on the crystal's structure and ground state.", "Its volume ends 8% smaller than in the measured structure from which it began. The calculation leaves out thermal and zero-point expansion."]}, "run_times": {"this_property": ["HSE06 single point with band energies (42 atoms, 30 k-points, bands at 6 k-points): 2.1 min on 16 vCPUs (Intel Xeon).", "r²SCAN single point (42 atoms, 30 k-points): 18 s on 4 vCPUs (AMD EPYC).", "r²SCAN single point (42 atoms, 108 k-points): 20 s on 16 vCPUs (Intel Xeon).", "r²SCAN single point with band energies, 3 runs (42 atoms, 30 k-points): from 9 s (bands at 33 k-points) to 17 s (bands at 10 k-points) on 16 vCPUs, summing to 43 s.", "r²SCAN+SOC single point with band energies (42 atoms, 30 k-points, with a search for the band edges over many further k-points): 79 s on 16 vCPUs (AMD EPYC).", "Together these used 72 vCPU-minutes.", "Of these, the runs added for a study of the band edges with spin–orbit coupling (methods run: r²SCAN, r²SCAN+SOC) used 39 vCPU-minutes.", "A calculation may also rest on runs that weren't added for it."]}}